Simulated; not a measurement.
{"material": "amorphous SiO₂/largely crystalline HfO₂ with an oxide layer of 75% Yb and 25% Ta", "family": "dipole layers between amorphous silica and largely crystalline hafnia", "design": {"dopant": "Yb", "codopant": "Ta", "share": 25}, "added_cations_1e14_per_cm2": {"Ta": 1.81, "Yb": 5.44}, "method": "Learned potentials made this structure. NEP89 quenched the two films, and PET-MAD relaxed them, and then, with every mass set to 25 u, melted the middle of the stack at 5000 K, held it at 3200 K for 4.5 ps, cooled it to 1400 K in 9 ps and then to 100 K, and relaxed it. r²SCAN in VASP at 420 eV (PAW, Γ point, dipole correction) then relaxed it for up to 12 steps, towards 0.12 eV/Å. Atoms tagged 0 stayed where the potentials put them, and those tagged 2 moved as one body. A threshold shift is the vacuum step of a blank, which is the same stack with a layer of HfO₂, less this stack's. The learned potential is poor for open 4f shells, so it melted Lu in place of Yb, and only the DFT relaxation tells the two apart. There Yb is trivalent, with its 4f electrons held in the core, so their levels are left out of the gap. Our DFT code has no PAW file of Eu, Gd or Yb with 4f in the core, so VASP calculated these cells. The undoped ones are our DFT code's.", "check_against_measurements": "This method missed its check: for six elements, differences between mean shifts were 0.32 V off, where 0.25 was allowed and predicting no change gives 0.44. That supports a large change's direction, and not its size. The other quantities are unchecked. No measured shift was compared for Yb.", "limits": "There is no silicon channel, gate metal or fixed charge, and the layer was put at the interface by hand. The potentials have no explicit long-range electrostatics. PET-MAD's energies favour large dipoles more than r²SCAN's do, so it probably exaggerates differences between layers. The slab's free faces can set its gap. The melt's height is fixed by an assumed volume for each oxide, which the added thickness mostly repeats.", "note": "This is one small glass. Its step scatters from glass to glass by 0.6 to 1.2 V, depending on the layer, so only the mean of many is a prediction. A state's shares are of its weight inside VASP's PAW spheres, and another division would give other shares.", "zero_of_the_shifts": "The blank only adds HfO₂ to HfO₂, which should shift nothing, yet its vacuum step lies 0.26 ± 0.05 V from that of the stack with no layer, for an unknown cause. So the zero of these shifts is unsure by about that much, and those from the blank were mostly more negative than the measured ones.", "threshold_shift_of_all_cells_V": {"mean": 0.003, "standard_error": 0.075, "cells": 128, "mean_from_the_stack_with_no_layer": 0.268}, "r2SCAN": {"vacuum_step_hafnia_less_silica_eV": -0.423, "slab_gap_eV": 3.801, "highest_filled_state_shares": {"Si": 0.0, "O": 0.9, "Hf": 0.07, "Yb": 0.03, "Ta": 0.0}, "lowest_empty_state_shares": {"Si": 0.0, "O": 0.14, "Hf": 0.07, "Yb": 0.09, "Ta": 0.7}, "threshold_shift_V": -0.982, "largest_force_left_eV_per_angstrom": 0.259, "dopants": {"Ta": {"effective_coordination_number": 5.06, "oxygen_bond_angstrom": 1.946, "share_of_its_oxygens_on_Si": 0.09, "share_of_its_oxygens_on_Hf": 0.64}, "Yb": {"effective_coordination_number": 5.32, "oxygen_bond_angstrom": 2.204, "share_of_its_oxygens_on_Si": 0.32, "share_of_its_oxygens_on_Hf": 0.57}}, "Si_O_Si_bridges": 41, "oxygens_on_one_Si": 12, "O_O_bonds": 0}, "structure_from_the_learned_potentials": {"cell_angstrom": [10.5, 10.5, 29.0], "elements": "Si O Si O O Si Si O Si O O O O Si O Si O O O O Si O Si O O Si Si Si O O O O Si O O Si O O O Si O O O Si O Si O O O O O O O Si Si O O O O O O O Si Si Si O Si O O Si O O O Hf O O O Hf Hf O Hf O O O O O O O O O O Hf O O O Hf O O O Hf O O O O O Hf O O O Hf O Hf O Hf Hf O Hf O O O O O Hf Hf O Hf Hf O O O Hf O Hf Hf O O Hf O O O Hf O Hf Hf Yb Ta Yb O O Yb Yb O O O Yb Yb O O O O O O O Ta O O", "tags": "0000110001101111111110100001111010101101010011010100110011100000000011001221112122121221222111111121221122212212212212111222111122122112212221111111111111111111111111", "positions_angstrom": [[4.75, 7.036, 8.602], [2.42, 5.132, 5.856], [0.911, 1.338, 6.121], [9.968, 1.146, 5.352], [8.411, 0.578, 12.046], [7.282, 5.634, 9.207], [4.015, 5.354, 6.233], [6.361, 6.863, 8.812], [9.177, 10.267, 5.785], [8.432, 6.027, 10.365], [7.111, 1.283, 9.68], [8.077, 5.046, 7.954], [0.368, 9.249, 14.717], [4.676, 0.377, 11.156], [6.678, 4.531, 10.277], [9.216, 7.476, 10.854], [5.482, 7.553, 12.536], [9.998, 7.83, 9.5], [4.696, 0.704, 9.555], [1.778, 9.0, 9.55], [1.628, 4.637, 9.476], [4.184, 5.686, 7.842], [2.845, 4.286, 19.131], [8.884, 2.545, 8.066], [4.571, 6.675, 5.445], [6.017, 2.934, 6.208], [1.333, 4.062, 6.449], [8.372, 1.467, 10.672], [1.545, 2.63, 12.458], [9.479, 0.742, 15.746], [3.623, 9.572, 11.293], [9.097, 10.41, 7.425], [2.545, 2.372, 11.222], [2.568, 8.235, 5.464], [3.971, 1.675, 11.883], [8.727, 3.839, 7.093], [1.044, 9.826, 12.106], [8.597, 3.015, 11.091], [7.56, 3.459, 6.004], [7.487, 9.664, 12.207], [10.188, 4.301, 6.456], [0.421, 4.536, 10.54], [1.618, 2.688, 5.615], [0.97, 7.788, 8.817], [1.665, 6.296, 9.048], [1.985, 9.977, 10.816], [4.386, 8.223, 7.541], [2.065, 1.033, 10.366], [6.209, 0.022, 7.46], [9.675, 0.887, 9.883], [0.701, 8.116, 7.282], [10.209, 9.089, 5.264], [2.798, 3.697, 10.292], [4.172, 7.745, 11.676], [6.171, 10.5, 5.83], [0.667, 1.459, 7.72], [8.071, 8.605, 11.077], [8.442, 4.969, 12.722], [3.041, 2.973, 18.247], [5.818, 1.536, 5.369], [7.659, 10.104, 5.254], [1.819, 3.884, 7.971], [4.148, 8.184, 5.919], [5.887, 1.155, 8.57], [1.2, 8.951, 5.978], [4.926, 4.071, 5.816], [9.696, 1.158, 8.31], [5.078, 9.391, 5.329], [7.69, 9.09, 13.644], [7.978, 4.506, 11.307], [1.77, 10.483, 5.99], [5.759, 2.565, 7.779], [0.892, 7.805, 19.998], [4.136, 2.545, 23.321], [0.135, 9.549, 21.733], [6.108, 6.081, 17.994], [3.971, 0.976, 19.593], [5.068, 9.646, 19.624], [6.802, 7.795, 22.218], [3.86, 10.007, 14.293], [4.138, 6.044, 23.32], [2.992, 0.796, 23.743], [0.865, 9.557, 17.88], [5.434, 7.794, 23.691], [5.882, 7.844, 15.97], [0.138, 6.047, 21.733], [5.386, 9.548, 21.734], [4.856, 2.694, 14.703], [0.183, 4.295, 23.688], [7.912, 2.545, 21.93], [7.914, 6.046, 21.928], [3.417, 1.338, 14.662], [6.431, 7.826, 20.025], [3.555, 5.059, 15.754], [6.652, 5.186, 15.221], [5.081, 6.153, 19.691], [8.633, 6.477, 18.674], [1.286, 0.763, 20.042], [8.242, 4.296, 23.741], [10.306, 5.961, 19.486], [5.383, 2.547, 21.734], [2.994, 7.796, 23.742], [0.621, 1.883, 17.799], [8.84, 9.139, 18.326], [0.132, 2.544, 21.73], [9.387, 2.544, 23.317], [2.991, 4.296, 23.746], [3.855, 7.768, 19.831], [5.433, 4.294, 23.69], [9.39, 9.544, 23.321], [6.394, 0.833, 20.107], [9.387, 6.044, 23.318], [0.186, 0.796, 23.69], [10.368, 2.399, 19.626], [1.55, 4.296, 22.217], [2.664, 9.546, 21.931], [2.496, 0.932, 18.176], [5.386, 6.045, 21.733], [5.967, 9.459, 17.893], [1.416, 4.319, 19.948], [3.692, 0.861, 16.558], [8.244, 0.797, 23.745], [4.138, 9.546, 23.32], [6.8, 0.796, 22.219], [8.85, 3.322, 16.929], [10.215, 9.759, 19.624], [7.212, 7.862, 17.688], [9.17, 0.93, 19.791], [2.661, 2.546, 21.932], [2.665, 6.044, 21.931], [5.342, 2.515, 19.597], [5.434, 0.797, 23.692], [1.55, 0.795, 22.216], [2.298, 7.799, 18.444], [3.168, 5.74, 18.44], [7.912, 9.546, 21.937], [1.552, 7.796, 22.216], [5.902, 3.224, 17.743], [8.243, 7.793, 23.744], [0.185, 7.797, 23.689], [6.8, 4.296, 22.216], [6.6, 4.256, 20.112], [5.299, 4.091, 15.964], [9.809, 9.388, 16.404], [1.11, 7.892, 13.304], [10.271, 2.602, 16.062], [7.668, 4.529, 18.267], [3.368, 9.507, 18.237], [0.803, 6.363, 17.749], [6.896, 7.173, 14.351], [0.053, 0.717, 13.684], [4.098, 4.249, 20.158], [1.466, 1.48, 15.053], [8.488, 7.916, 16.056], [4.31, 9.174, 16.201], [0.156, 4.428, 12.764], [4.243, 7.317, 10.091], [9.963, 2.908, 14.178], [2.645, 7.605, 16.401], [10.1, 7.07, 12.107], [1.085, 5.926, 14.352], [9.404, 4.145, 19.556], [1.009, 4.087, 16.334], [1.879, 5.736, 16.065], [2.789, 7.297, 12.278], [6.033, 10.299, 11.753]]}, "structure_after_r2SCAN": {"cell_angstrom": [10.5, 10.5, 29.0], "elements": "Si O Si O O Si Si O Si O O O O Si O Si O O O O Si O Si O O Si Si Si O O O O Si O O Si O O O Si O O O Si O Si O O O O O O O Si Si O O O O O O O Si Si Si O Si O O Si O O O Hf O O O Hf Hf O Hf O O O O O O O O O O Hf O O O Hf O O O Hf O O O O O Hf O O O Hf O Hf O Hf Hf O Hf O O O O O Hf Hf O Hf Hf O O O Hf O Hf Hf O O Hf O O O Hf O Hf Hf Yb Ta Yb O O Yb Yb O O O Yb Yb O O O O O O O Ta O O", "tags": "0000110001101111111110100001111010101101010011010100110011100000000011001221112122121221222111111121221122212212212212111222111122122112212221111111111111111111111111", "positions_angstrom": [[4.75, 7.036, 8.602], [2.42, 5.132, 5.856], [0.911, 1.338, 6.121], [9.968, 1.146, 5.352], [8.277, 0.544, 11.985], [7.272, 5.633, 9.193], [4.015, 5.354, 6.233], [6.361, 6.863, 8.812], [9.177, 10.267, 5.785], [8.404, 6.009, 10.361], [7.063, 1.321, 9.688], [8.077, 5.046, 7.954], [-0.187, 9.127, 14.512], [4.606, 0.34, 11.051], [6.582, 4.562, 10.242], [9.196, 7.482, 10.816], [5.375, 7.604, 12.39], [9.969, 7.802, 9.444], [4.652, 0.637, 9.453], [1.723, 9.054, 9.497], [1.618, 4.636, 9.464], [4.184, 5.686, 7.842], [2.006, 4.236, 18.637], [8.884, 2.545, 8.066], [4.571, 6.675, 5.445], [6.017, 2.934, 6.208], [1.333, 4.062, 6.449], [8.315, 1.517, 10.67], [1.726, 2.667, 12.562], [8.781, 0.654, 15.318], [3.514, 9.576, 11.231], [9.097, 10.41, 7.425], [2.588, 2.412, 11.208], [2.568, 8.235, 5.464], [4.013, 1.691, 11.724], [8.727, 3.839, 7.093], [0.857, 9.791, 12.004], [8.496, 3.069, 11.11], [7.56, 3.459, 6.004], [7.367, 9.596, 12.12], [10.188, 4.301, 6.456], [0.386, 4.441, 10.484], [1.618, 2.688, 5.615], [0.97, 7.788, 8.817], [1.644, 6.292, 9.063], [1.874, 10.008, 10.793], [4.386, 8.223, 7.541], [1.98, 1.085, 10.403], [6.209, 0.022, 7.46], [9.631, 0.944, 9.895], [0.701, 8.116, 7.282], [10.209, 9.089, 5.264], [2.804, 3.74, 10.281], [4.032, 7.781, 11.591], [6.171, 10.5, 5.83], [0.667, 1.459, 7.72], [8.005, 8.585, 10.991], [8.177, 5.079, 12.748], [2.268, 2.924, 17.768], [5.818, 1.536, 5.369], [7.659, 10.104, 5.254], [1.819, 3.884, 7.971], [4.148, 8.184, 5.919], [5.887, 1.155, 8.57], [1.2, 8.951, 5.978], [4.926, 4.071, 5.816], [9.696, 1.158, 8.31], [5.078, 9.391, 5.329], [7.572, 9.052, 13.575], [7.824, 4.547, 11.329], [1.77, 10.483, 5.99], [5.759, 2.565, 7.779], [0.077, 7.801, 19.504], [3.245, 2.53, 22.792], [-0.755, 9.534, 21.204], [5.287, 6.06, 17.523], [3.1, 0.935, 19.072], [4.191, 9.646, 19.122], [5.911, 7.78, 21.689], [3.009, 9.953, 13.919], [3.247, 6.029, 22.791], [2.102, 0.781, 23.214], [0.039, 9.505, 17.395], [4.544, 7.779, 23.161], [5.306, 7.846, 15.506], [-0.753, 6.032, 21.203], [4.495, 9.533, 21.205], [4.359, 2.544, 14.267], [-0.708, 4.28, 23.158], [7.021, 2.53, 21.4], [7.023, 6.031, 21.398], [2.773, 1.354, 14.29], [5.57, 7.796, 19.525], [2.957, 4.842, 15.392], [6.162, 5.07, 15.032], [4.245, 6.115, 19.18], [7.808, 6.486, 18.306], [0.434, 0.739, 19.527], [7.351, 4.28, 23.211], [9.496, 5.952, 19.008], [4.492, 2.532, 21.205], [2.103, 7.781, 23.213], [-0.162, 1.86, 17.368], [8.01, 9.162, 17.849], [-0.758, 2.529, 21.201], [8.496, 2.529, 22.788], [2.1, 4.281, 23.216], [2.994, 7.722, 19.257], [4.542, 4.279, 23.161], [8.499, 9.529, 22.792], [5.508, 0.815, 19.598], [8.496, 6.029, 22.789], [-0.705, 0.781, 23.16], [9.508, 2.388, 19.138], [0.66, 4.281, 21.688], [1.773, 9.531, 21.401], [1.716, 0.915, 17.558], [4.495, 6.03, 21.204], [5.169, 9.43, 17.456], [0.575, 4.275, 19.434], [3.19, 0.884, 16.169], [7.353, 0.782, 23.216], [3.247, 9.531, 22.79], [5.91, 0.78, 21.69], [8.098, 3.235, 16.487], [9.402, 9.775, 19.137], [6.422, 7.829, 17.324], [8.328, 0.917, 19.284], [1.77, 2.531, 21.403], [1.774, 6.029, 21.401], [4.46, 2.482, 19.094], [4.543, 0.782, 23.163], [0.659, 0.78, 21.686], [1.444, 7.835, 17.92], [2.289, 5.663, 17.866], [7.022, 9.531, 21.408], [0.662, 7.78, 21.687], [5.171, 3.129, 17.299], [7.353, 7.778, 23.215], [-0.706, 7.782, 23.16], [5.909, 4.28, 21.687], [5.728, 4.262, 19.597], [4.711, 3.94, 15.524], [8.988, 9.256, 15.964], [1.101, 7.91, 13.367], [9.545, 2.504, 15.657], [6.875, 4.526, 17.768], [2.544, 9.499, 17.681], [0.001, 6.382, 17.27], [6.614, 7.006, 14.142], [-0.429, 0.479, 13.488], [3.238, 4.255, 19.668], [0.879, 1.355, 14.975], [7.86, 7.633, 15.798], [3.694, 9.148, 15.783], [0.012, 4.336, 12.653], [4.16, 7.35, 10.027], [9.571, 2.722, 13.716], [1.965, 7.548, 15.869], [10.087, 7.131, 12.055], [0.737, 5.844, 14.01], [8.586, 4.148, 19.051], [0.265, 4.036, 15.911], [1.316, 5.592, 15.797], [2.681, 7.253, 12.176], [5.938, 10.233, 11.654]]}, "run_times": ["melt and quench of 2 cells with the learned potential PET-MAD, 64 runs (166 atoms): 2,061 to 5,567 s each on 4 vCPUs (AMD EPYC, Intel Xeon).", "r²SCAN relaxation in VASP, 128 runs (166 atoms): 935 to 7,889 s each on 16 vCPUs (AMD EPYC, Intel Xeon).", "HSE06 single point in VASP, 4 runs (166 atoms): 1,552 to 1,945 s each on 16 vCPUs (AMD EPYC)."]}